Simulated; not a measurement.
{"formula": "ZnBe3Te4", "space_group": "P-43m", "property": "surface energy and band edges", "of": {"face": "(2 1 0)", "termination": "half a plane of Be, with Te at 0.62 Å beneath it as cut"}, "method": {"name": "r²SCAN on a slab, with HSE06 for the band edges that are marked so", "program": "dft", "known_error": "In our tests on ten faces, ionisation energies were on average 0.4 eV off in HSE06 and 0.8 in r²SCAN, and up to 1.1 and 1.7 too low (MgO), and seven faces' affinities 0.3 and 0.4 eV off on average, and up to 0.9 and 1.2; the surface energy is untested."}, "notes": ["The band edges are the crystal's own, and leave out the face's states in the gap.", "The cut leaves half of one plane on each side, and a face that ends in a whole plane can have very different values.", "The cut breaks 8.0 Be–Te (2.47 Å) and 2.7 Zn–Te (2.60 Å) bonds per nm², for the two new faces together.", "The slab is bare and stoichiometric. A learned potential (PET-OMat) chose its cut and starting positions, from which r²SCAN relaxed it, with its middle held. A reconstruction may have been missed.", "The remaining notes are on the crystal's structure and ground state.", "The gap in r²SCAN is typically 20 to 30% too narrow, by our tests.", "With spin–orbit coupling a gap in r²SCAN is usually too narrow, so it needn't be nearer the real one than the gap without."], "caution": "Some of these results are doubtful; see the notes after them.", "values": {"surface_energy_J_per_m2": 0.71, "ionisation_energy_eV": 5.5, "electron_affinity_eV": 3.24, "ionisation_energy_hse06_eV": 5.74, "electron_affinity_hse06_eV": 3.03, "gap_at_face_eV": 1.79, "filled_surface_states_above_valence_top_eV": 0.35, "empty_surface_states_below_conduction_bottom_eV": 0.12, "tensile_surface_stress_averaged_over_directions_N_per_m": 0.2, "outer_atoms_move_out_from_slab_middle_A": {"Be": {"least": -1.23, "greatest": -0.86}}}, "structure": {"cell": {"a": 5.777}, "sites": [["Zn", "1a", 0, 0, 0], ["Be", "3c", 0, 0.5, 0.5], ["Te", "4e", 0.2595, 0.2595, 0.2595]], "relaxed_in": "r²SCAN", "starting_structure": "a calculated one, made by putting other elements into a structure from the Materials Project or the Crystallography Open Database and relaxing it with the learned potential PET-OMat", "slab": {"atoms": 96, "thickness_A": 15.5, "surface_cell": {"a": 11.55, "b": 12.92, "gamma": 90.0}}}, "ground_state": {"method": "r²SCAN", "program": "dft", "energy_above_hull_meV_per_atom": 17, "magnetic_order": "none"}, "notes_on_the_results": {"notes": ["Relaxing forms new Be–Te bonds of 2.60 Å in place of severed ones.", "It moves Be atoms by up to 2.4 Å, so the values are of a face that has rearranged, and may no longer end as it was cut.", "The values leave out spin–orbit coupling, which takes the crystal's gap from 2.26 to 1.98 eV, and can move both band edges.", "Another cut of this face, which the learned potential puts about as low or lower, wasn't calculated to the end or failed a check."]}, "run_times": {"this_property": ["The learned potential PET-OMat, first guess at the structure, which DFT may not use (8 atoms): 7 s on 4 vCPUs (Intel Xeon).", "The learned potential PET-OMat, screening and relaxations of candidate slabs, 4 runs (at most 128 atoms): from 41 s (1 face) to 2.7 min (9 faces) on 16 vCPUs, summing to 6.0 min.", "r²SCAN single point, 12 runs: from 21 s (40 atoms, 12 k-points, cell with vacuum) to 5.4 min (96 atoms, 21 k-points, cell with vacuum) on 16 vCPUs (AMD EPYC), summing to 23 min.", "r²SCAN single point, 11 runs: from 8 s (8 atoms, 72 k-points) to 1.7 min (8 atoms, 1,300 k-points) on 4 vCPUs (AMD EPYC), summing to 5.5 min.", "r²SCAN relaxation in a fixed cell, 6 runs (cell with vacuum): from 12 s (24 atoms, 9 k-points, 4 steps) to 2.4 min (96 atoms, 4 k-points, 6 steps) on 16 vCPUs (AMD EPYC), summing to 4.7 min.", "r²SCAN single point with band energies, 3 runs (cell with vacuum): from 43 s (32 atoms, 16 k-points, bands at 20 k-points) to 3.5 min (96 atoms, 4 k-points, bands at 12 k-points) on 16 vCPUs (AMD EPYC), summing to 5.3 min.", "r²SCAN single point with band energies, 2 runs (8 atoms, bands at 1 k-point): 6 s (54 k-points) and 6 s (32 k-points) on 4 vCPUs (AMD EPYC).", "HSE06 single point (8 atoms, 54 k-points): 9 s on 16 vCPUs (AMD EPYC).", "HSE06 single point, 2 runs (24 atoms, cell with vacuum): 3.9 min (9 k-points) and 4.0 min (6 k-points) on 16 vCPUs (AMD EPYC).", "HSE06 single point (64 atoms, 2 k-points, cell with vacuum): 40 min on 32 vCPUs (AMD EPYC).", "Together these used 34 vCPU-hours.", "These runs were for 6 cuts of its faces together."]}}